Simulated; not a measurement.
{"formula": "Ti5AuGa4", "space_group": "P4/mmm", "property": "magnetic ground state among collinear orders", "method": {"name": "r²SCAN", "program": "dft", "known_error": "On metals with no moment on V to Ni or in an f shell in our tests, it told rightly whether a magnet has a net moment or is an antiferromagnet in 4 of 7, gave moments to 7 of 18 that have no magnetic order, and made weak magnets' moments several times too large. Its competing phases and elements may have used any of our builds. Put on one zero, their energies agreed within 0.13 meV per atom in nine of ten, but about one magnetic run in fifty ended in another state."}, "notes": ["The moments are spins alone, and a site's is that within a sphere whose radius is about 0.4 of its atom's shortest bond.", "A label such as Ti3 counts that element's sites, in the structure's order.", "The values with spin–orbit coupling rest on a further run, with no atom moved and the spins started along c. All the others leave it out.", "r²SCAN can give a metal moments that are too large, or that the real one lacks, and can choose the wrong order."], "caution": "Some of these results are doubtful; see the notes after them.", "values": {"magnetic_order": "antiferromagnetic", "kind_of_order_is_decided_in_this_method": true, "net_moment_μB_per_formula_unit": 0.0, "site_moments_μB": {"Ti3": [0.51, -0.51]}, "with_spin_orbit": {"sizes_of_spin_moments_μB": {"Ti": {"from": 0.0, "to": 0.51}}}, "without_it_on_the_same_k_points": {"sizes_of_spin_moments_μB": {"Ti": {"from": 0.0, "to": 0.51}}}, "list_of_orders": [{"order": "spins opposed in none of the Ti3–Ti3 pairs at 2.82 Å, none at 3.99 Å, all at 4.11 Å and none at 15.65 Å (0.8 μB on Ti)", "energy_meV_per_magnetic_atom": -5.7}, {"order": "the ground state's order (spins opposed in half of the Ti3–Ti3 pairs at 2.82 Å, half at 3.99 Å, none at 4.11 Å and none at 15.65 Å)", "energy_meV_per_magnetic_atom": -5.6}, {"order": "spins opposed in none of the Ti3–Ti3 pairs at 2.82 Å, none at 3.99 Å, all at 4.11 Å and all at 15.65 Å (0.8 μB on Ti)", "energy_meV_per_magnetic_atom": -3.7}, {"order": "spins opposed in none of the Ti3–Ti3 pairs at 2.82 Å, none at 3.99 Å, none at 4.11 Å and all at 15.65 Å (0.7 μB on Ti)", "energy_meV_per_magnetic_atom": -2.5}, {"order": "parallel spins (0.7 μB on Ti)", "energy_meV_per_magnetic_atom": 0}]}, "structure": {"cell": {"a": 2.82, "c": 19.763}, "sites": [["Ti", "1a", 0, 0, 0], ["Ti", "2g", 0, 0, 0.1991], ["Ti", "2g", 0, 0, 0.3957], ["Au", "1d", 0.5, 0.5, 0.5], ["Ga", "2h", 0.5, 0.5, 0.0995], ["Ga", "2h", 0.5, 0.5, 0.2979]], "relaxed_in": "r²SCAN", "starting_structure": "a calculated one from the Alexandria database"}, "ground_state": {"method": "r²SCAN", "program": "dft", "energy_above_hull_meV_per_atom": 12}, "notes_on_the_results": {"notes": ["By their coarse meshes of k-points, the list's energies can be several meV off.", "Spins are opposed in half of the Ti3–Ti3 pairs at 2.82 Å and in half at 3.99 Å. The spins form (110) layers 2.0 Å apart, two up and two down.", "This is the lowest state found from 14 collinear starts. The list's distances and energies, per magnetic atom, are from rougher runs with fewer k-points, on the structure relaxed from parallel spins. With the two compared states relaxed and with the full k-points, this state lies 8.2 meV per magnetic atom below parallel spins. The order that is lowest in the list ends 4.0 meV per magnetic atom above this one. The list leaves out further states, from +2.9 up. The atoms that count as magnetic here are 2/5 of the Ti.", "In its magnetic order, a distortion shifts atoms by up to 0.01 Å, which is averaged out in the structure that is given."]}}